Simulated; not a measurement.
{"formula": "MgHf2Rh2", "space_group": "P4/mbm", "property": "orbital make-up of the electronic states", "method": {"name": "r²SCAN, with Löwdin's projections of the states", "program": "our DFT code", "known_error": "In our tests on 61 crystals, our DFT code and VASP agreed within 0.05 eV on a centre and 1 point on a share nine times in ten, but another choice of orbitals often changes a share by 10 to 60% of itself, and typically moves a centre by 0.1 eV, or by 0.3 for an early metal's d and 0.7 for a metal's p."}, "notes": ["Our DFT code projects the states on free atoms' orbitals, made orthogonal by Löwdin's method, and our own script averages over energy, so counts and shares are approximate.", "A shell's centre is the mean energy of the middle 80% of its filled states, over all its element's atoms, and its marks are the means around their 10% and 90% points. Its count includes its share of the bonds, so a formally empty shell has one too.", "Energies are from the Fermi level, and states are counted down to −12 eV, or −17 for Hf 5d. A shell may have gaps between its marks, so its centre is a mean and needn't be a level. Weight in a distant band can pull a mark far out, and the centre too.", "Densities of states are of both spins, and are converged to about 5%, except beside narrow peaks and in dips. Those at the Fermi level are averaged over about 0.1 eV, so beside a steep edge they take in its tail.", "The rest of the states lies in shells that aren't named, such as most elements' outer s, or in no orbital, as between the atoms. Most metals' empty p shells aren't projected on, so their neighbours' counts and shares take in part of that weight.", "These states are calculated without spin–orbit coupling, which would split Hf 5d."], "structure": {"cell": {"a": 7.664, "c": 3.131}, "sites": [["Mg", "2a", 0, 0, 0], ["Hf", "4h", 0.1557, 0.6557, 0.5], ["Rh", "4g", 0.3603, 0.8603, 0]], "relaxed_in": "r²SCAN", "starting_structure": "a calculated one from the Alexandria database"}, "values": {"filled_shells": {"Hf 5d": {"electrons_per_atom": 3.0, "centre_eV": -2.62, "lower_mark_eV": -4.6, "upper_mark_eV": -0.3}, "Rh 4d": {"electrons_per_atom": 8.4, "centre_eV": -3.03, "lower_mark_eV": -4.4, "upper_mark_eV": -1.7}}, "states_at_the_fermi_level_per_eV_per_atom": 0.59, "mean_states_per_eV_per_atom_in_ranges_from_the_fermi_level": {"−1.5 to 0 eV": 0.54, "−0.3 to 0 eV": 0.72, "0 to 0.3 eV": 0.74, "0 to 1.5 eV": 0.62}, "shares_at_the_fermi_level_percent": {"Hf 5d": 55, "Rh 4d": 22, "the rest": 23}, "states_at_the_fermi_level_per_eV_per_atom_of_its_element": {"Hf 5d": 0.81, "Rh 4d": 0.32}}, "ground_state": {"method": "r²SCAN", "program": "our DFT code", "energy_above_hull_meV_per_atom": 61, "magnetic_order": "none"}, "notes_on_the_results": {"notes": ["Within 1.5 eV of the Fermi level the density of states, per eV and atom and averaged over about 0.1 eV, is highest (0.82) at +0.25 eV. It stays above half of that from −0.62 to +0.53 eV. Within 1.5 eV of the Fermi level it is lowest (0.31) at +0.70 eV."]}, "run_times": {"this_property": ["Our DFT code, r²SCAN single point with density of states (10 atoms, 275 k-points, 1,701-point k-mesh for the density of states): 14 s on 16 vCPUs (AMD EPYC)."]}}